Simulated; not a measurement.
{"formula": "Mg2Ag3Au4", "space_group": "C2/m", "property": "plasma frequency and Fermi velocity", "method": {"name": "r²SCAN", "program": "The DFT code and BoltzTraP2 26.3.1", "known_error": "In our tests on 28 metals, its plasma frequencies missed the measured ones by 13% in the median and were mostly too high, most of all in the magnets Fe and FeSn, at 1.7 and 2.6 times the measured."}, "notes": ["BoltzTraP2 interpolated the bands from 8938 irreducible k-points. The sums over the Fermi surface are at 300 K, without spin–orbit coupling. The plasma frequency is Drude's, unscreened. All electrons are taken to have one mean free path λ, which isn't calculated. Correlations that make electrons heavier are left out."], "structure": {"cell": {"a": 9.053, "b": 4.103, "c": 8.749, "beta": 106.52}, "sites": [["Mg", "4i", 0.3298, 0, 0.7795], ["Ag", "2a", 0, 0, 0], ["Ag", "4i", 0.3355, 0, 0.4471], ["Au", "4i", 0.0045, 0, 0.3297], ["Au", "4i", 0.3335, 0, 0.1118]], "relaxed_in": "r²SCAN", "starting_structure": "a calculated one from the Alexandria database"}, "values": {"plasma_frequency_eV": 7.14, "rms_fermi_velocity_1e5_m_per_s": 11.9, "resistivity_times_mean_free_path_1e-16_ohm_m2": 11.8, "lowest_plasma_frequency_eV": 6.88, "highest_plasma_frequency_eV": 7.51, "resistivity_times_mean_free_path_along_best_axis_1e-16_ohm_m2": 10.7, "resistivity_times_mean_free_path_along_worst_axis_1e-16_ohm_m2": 12.7}, "ground_state": {"method": "r²SCAN", "program": "dft", "energy_above_hull_meV_per_atom": 14, "magnetic_order": "none"}, "notes_on_the_results": {"notes": ["The plasma frequency is 7.51 eV at 14° from a, 7.02 at 14° from the normal to the ab plane and 6.88 along b, with a root mean square of 7.14. On their own k-mesh, these sums have 0.24 states per eV and atom at the Fermi level.", "The resistivity times λ is 10.7 × 10⁻¹⁶ Ω m² at 14° from a, 12.2 at 14° from the normal to the ab plane and 12.7 along b, with a harmonic mean of 11.8."]}, "run_times": {"this_property": ["r²SCAN single point with band energies, 20 runs (9 atoms, 300 k-points): from 14 s (bands at 163 k-points) to 28 s (bands at 993 k-points) on 16 vCPUs (AMD EPYC), summing to 7.2 min.", "BoltzTraP2, band interpolation and Boltzmann transport, 4 runs (9 atoms, 5 bands): from 12 s (163 irreducible k-points) to 69 s (2,896 irreducible k-points) on 4 vCPUs (AMD EPYC), summing to 1.9 min.", "BoltzTraP2, band interpolation and Boltzmann transport (9 atoms, 5 bands, 8,938 irreducible k-points): 4.1 min on 32 vCPUs (AMD EPYC).", "Together these used 4.2 vCPU-hours."]}}